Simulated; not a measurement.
{"formula": "SrCo2Al9", "space_group": "P6/mmm", "property": "shifts of the vibrations at Γ with pressure", "method": {"name": "harmonic modes at Γ, from force constants by perturbation theory in r²SCAN, in cells with 2% less and more volume, with the shape and atoms relaxed", "program": "The DFT code, with our own scripts for the modes and their slopes", "known_error": "In our only test on a metal, Sb, the slope was nearly twice the measured one, while in 14 insulators without moments, half of 62 measured slopes, all under 10 cm⁻¹ per GPa, were met within 0.4."}, "notes": ["A Grüneisen parameter is −d ln ν/d ln V, and a slope is that times the frequency over the bulk modulus, both at zero pressure and 0 K.", "In our tests, two codes' Grüneisen parameters differed by up to 0.15 for lines above 170 cm⁻¹, and mostly by up to 0.4 for those from 90 to 150, and none under 90 was compared. For a line near 90 cm⁻¹ that pressure softens fast, they were −5.9 and −4.4.", "In our tests on 20 non-magnetic metals in r²SCAN, 1.5 times the k-points along each axis changed the highest line's Grüneisen parameter by 3% or less in 18, and by 10 and 14% in the other two.", "The k-points can move a metal's low modes far: in our tests a denser mesh raised one by half in one metal, and made a large imaginary one real in another."], "caution": "Some of these results are doubtful; see the notes after them.", "values": {"highest_mode_slope_cm-1_per_GPa": 7.9, "highest_mode_gruneisen_parameter": 1.52, "least_gruneisen_parameter_of_modes_from_50_cm-1": 0.54, "modes": [{"frequency_cm-1": 77, "symmetry": "E1u", "allowed_in": "infrared", "gruneisen_parameter": 2.7, "slope_cm-1_per_GPa": 2.3, "kinetic_energy_and_motion": "Sr 78%"}, {"frequency_cm-1": 98, "symmetry": "B1u", "allowed_in": "neither Raman nor infrared", "gruneisen_parameter": 1.8, "slope_cm-1_per_GPa": 2.0, "kinetic_energy_and_motion": "Al 100%"}, {"frequency_cm-1": 102, "symmetry": "A2u", "allowed_in": "infrared", "gruneisen_parameter": 2.4, "slope_cm-1_per_GPa": 2.6, "kinetic_energy_and_motion": "Sr 80%"}, {"frequency_cm-1": 178, "symmetry": "B1g", "allowed_in": "neither Raman nor infrared", "gruneisen_parameter": 1.0, "slope_cm-1_per_GPa": 1.9, "kinetic_energy_and_motion": "Co 78%, Al 22%"}, {"frequency_cm-1": 208, "symmetry": "E1u", "allowed_in": "infrared", "gruneisen_parameter": 1.02, "slope_cm-1_per_GPa": 2.3, "kinetic_energy_and_motion": "Al 97%"}, {"frequency_cm-1": 209, "symmetry": "E2g", "allowed_in": "Raman", "gruneisen_parameter": 1.29, "slope_cm-1_per_GPa": 3.0, "kinetic_energy_and_motion": "Al 80%, Co 20%"}, {"frequency_cm-1": 212, "symmetry": "E2u", "allowed_in": "neither Raman nor infrared", "gruneisen_parameter": 1.33, "slope_cm-1_per_GPa": 3.1, "kinetic_energy_and_motion": "Al 100%"}, {"frequency_cm-1": 219, "symmetry": "A2g", "allowed_in": "neither Raman nor infrared", "gruneisen_parameter": 1.31, "slope_cm-1_per_GPa": 3.2, "kinetic_energy_and_motion": "Al 100%"}, {"frequency_cm-1": 223, "symmetry": "A2u", "allowed_in": "infrared", "gruneisen_parameter": 1.24, "slope_cm-1_per_GPa": 3.0, "kinetic_energy_and_motion": "Co 51%, Al 48%"}, {"frequency_cm-1": 248, "symmetry": "E1u", "allowed_in": "infrared", "gruneisen_parameter": 1.17, "slope_cm-1_per_GPa": 3.2, "kinetic_energy_and_motion": "Al 69%, Co 28%"}, {"frequency_cm-1": 257, "symmetry": "E1g", "allowed_in": "Raman", "gruneisen_parameter": 1.58, "slope_cm-1_per_GPa": 4.5, "kinetic_energy_and_motion": "Al 100%"}, {"frequency_cm-1": 288, "symmetry": "E2g", "allowed_in": "Raman", "gruneisen_parameter": 1.33, "slope_cm-1_per_GPa": 4.2, "kinetic_energy_and_motion": "Co 77%, Al 23%"}, {"frequency_cm-1": 295, "symmetry": "E1u", "allowed_in": "infrared", "gruneisen_parameter": 1.25, "slope_cm-1_per_GPa": 4.1, "kinetic_energy_and_motion": "Al 89%"}, {"frequency_cm-1": 296, "symmetry": "E2g", "allowed_in": "Raman", "gruneisen_parameter": 1.37, "slope_cm-1_per_GPa": 4.5, "kinetic_energy_and_motion": "Al 97%"}, {"frequency_cm-1": 297, "symmetry": "B1u", "allowed_in": "neither Raman nor infrared", "gruneisen_parameter": 2.01, "slope_cm-1_per_GPa": 6.5, "kinetic_energy_and_motion": "Al 100%"}, {"frequency_cm-1": 304, "symmetry": "E2u", "allowed_in": "neither Raman nor infrared", "gruneisen_parameter": 1.39, "slope_cm-1_per_GPa": 4.6, "kinetic_energy_and_motion": "Al 100%"}, {"frequency_cm-1": 308, "symmetry": "B1g", "allowed_in": "neither Raman nor infrared", "gruneisen_parameter": 1.27, "slope_cm-1_per_GPa": 4.3, "kinetic_energy_and_motion": "Al 78%, Co 22%"}, {"frequency_cm-1": 315, "symmetry": "A1g", "allowed_in": "Raman", "gruneisen_parameter": 1.45, "slope_cm-1_per_GPa": 5.0, "kinetic_energy_and_motion": "Al 100%"}, {"frequency_cm-1": 321, "symmetry": "B2u", "allowed_in": "neither Raman nor infrared", "gruneisen_parameter": 0.54, "slope_cm-1_per_GPa": 1.9, "kinetic_energy_and_motion": "Al 100%"}, {"frequency_cm-1": 333, "symmetry": "A2u", "allowed_in": "infrared", "gruneisen_parameter": 1.48, "slope_cm-1_per_GPa": 5.4, "kinetic_energy_and_motion": "Al 87%"}, {"frequency_cm-1": 453, "symmetry": "B2u", "allowed_in": "neither Raman nor infrared", "gruneisen_parameter": 1.34, "slope_cm-1_per_GPa": 6.7, "kinetic_energy_and_motion": "Al 100%"}, {"frequency_cm-1": 473, "symmetry": "E1u", "allowed_in": "infrared", "gruneisen_parameter": 1.52, "slope_cm-1_per_GPa": 7.9, "kinetic_energy_and_motion": "Al 81%, Co 19%"}], "bulk_modulus_GPa": 91, "percent_change_of_axes_for_1_percent_of_volume": {"a": 0.33, "c": 0.34}}, "structure": {"cell": {"a": 7.85, "c": 3.899}, "sites": [["Sr", "1a", 0, 0, 0], ["Co", "2c", "1/3", "2/3", 0], ["Al", "3f", 0.5, 0, 0], ["Al", "6m", 0.2152, 0.4304, 0.5]], "relaxed_in": "r²SCAN", "starting_structure": "a calculated one from the Materials Project"}, "ground_state": {"method": "r²SCAN", "program": "dft", "energy_above_hull_meV_per_atom": 0, "magnetic_order": "none"}, "notes_on_the_results": {"notes": ["If it's really a metal, free electrons largely hide the infrared lines.", "A separate calculation of its harmonic spectrum, by frozen waves, found no imaginary mode at its own wavevectors."]}, "run_times": {"this_property": ["r²SCAN relaxation in a fixed cell, 5 runs (12 atoms, 637 k-points): from 7 s to 14 s (both of those: 3 steps) on 16 vCPUs (AMD EPYC), summing to 49 s.", "r²SCAN DFPT Γ-point phonons with their ground state, 3 runs (12 atoms, 637 k-points): 7.7 to 8.2 min each on 16 vCPUs (AMD EPYC), summing to 24 min.", "Together these used 6.6 vCPU-hours."]}}